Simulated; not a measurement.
{"formula": "Cs2Ca2BiAs", "space_group": "P4mm", "property": "effective masses", "method": {"name": "r²SCAN+rVV10 without spin–orbit coupling or phonons, as the bare bands' conductivity masses, averaged over each edge's carriers at 300 K", "program": "The DFT code and BoltzTraP2 26.3.1", "known_error": "Without spin–orbit coupling, masses in compounds of Tl, Pb, Bi, Po or At can be far off, and in our tests on two lead chalcogenides were about four times the measured ones or more."}, "notes": ["A carrier's mass is the harmonic mean over directions.", "The distance to the next band is the least at one k-point, among the states within 0.1 eV of the edge.", "Spin–orbit coupling on its heavy atoms can change the masses markedly.", "Spin–orbit coupling splits a degenerate valence top, and can make the holes' density-of-states mass lighter.", "The remaining notes are on the crystal's structure and ground state.", "Without spin–orbit coupling, the gap in r²SCAN+rVV10 of a compound of Pb, Bi or Po can be far wider than the real one, as it is in PbTe and Bi₂Te₃.", "With spin–orbit coupling a gap in r²SCAN+rVV10 is usually too narrow, so it needn't be nearer the real one than the gap without."], "values": {"electron_mass_mₑ": 0.22, "electron_masses_by_direction_mₑ": {"in the ab plane": 0.21, "along c": 0.25}, "electron_density_of_states_mass_mₑ": 0.22, "effective_density_of_conduction_states_at_300_K_per_cm3": 2.5e+18, "conduction_bottom_at": "Γ", "distance_to_the_next_conduction_band_eV": 0.12, "hole_mass_mₑ": 2.2, "hole_masses_by_direction_mₑ": {"in the ab plane": 1.6, "along c": 22}, "hole_density_of_states_mass_mₑ": 6.0, "effective_density_of_valence_states_at_300_K_per_cm3": 3.6e+20, "valence_top_at": "Z", "distance_to_the_next_valence_band_eV": 0.0}, "structure": {"cell": {"a": 5.301, "c": 8.591}, "sites": [["Cs", "1a", 0, 0, 0], ["Cs", "1b", 0.5, 0.5, 0.2591], ["Ca", "2c", 0.5, 0, 0.6493], ["Bi", "1a", 0, 0, 0.4425], ["As", "1b", 0.5, 0.5, 0.8107]], "relaxed_in": "r²SCAN+rVV10", "starting_structure": "a calculated one from the Open Quantum Materials Database"}, "ground_state": {"method": "r²SCAN+rVV10", "program": "dft", "energy_above_hull_meV_per_atom": 14, "magnetic_order": "none"}, "notes_on_the_results": {"notes": ["Two bands meet at the valence top, to within 5 meV."]}, "run_times": {"this_property": ["r²SCAN+rVV10 single point with band energies, 2 runs (6 atoms, 36 k-points): 8 s (bands at 1 k-point) and 14 s (bands at 32 k-points) on 4 vCPUs (Intel Xeon).", "r²SCAN+rVV10 single point with band energies, 5 runs (6 atoms, 36 k-points): from 9 s (bands at 159 k-points) to 19 s (bands at 320 k-points) on 16 vCPUs (Intel Xeon), summing to 65 s.", "BoltzTraP2, band interpolation and Boltzmann transport (6 atoms, 7 bands, 658 irreducible k-points): 13 s on 4 vCPUs (AMD EPYC).", "Together these used 20 vCPU-minutes."]}}